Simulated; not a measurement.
{"formula": "SnSe2", "space_group": "R-3m", "property": "vacancy", "of": {"defect": "Sn vacancy", "ends_as": "Se on Sn's site beside a vacancy of Se", "charge": 0}, "method": {"name": "r²SCAN+rVV10 supercell, relaxed in a fixed cell", "program": "dft", "known_error": "In 25 pure metals the vacancy's energy was 0.3 eV from the measured one on average and up to 1.1 eV off, and five vacancies other than O's in compounds with a gap were 0.2 to 1.1 eV too low; no alloy or metallic compound was checked, and of magnetic compounds only two oxides, whose O vacancies were 0.3 and 0.9 eV too high."}, "notes": ["It is in a supercell of 75 atoms that repeats every 12.7 Å.", "In the compound the chemical potential of Sn is at most its element's, and wherever it is lower, the vacancy costs less by as much.", "Only the neutral defect was calculated, though in a crystal with a gap a charged one may cost less.", "The values leave out spin–orbit coupling."], "caution": "Some of these results are doubtful; see the notes after them.", "values": {"formation_energy_with_its_atom_put_in_its_element_eV": 2.95, "element_as": "grey Sn (space group Fd-3m)", "change_of_net_moment_muB": 0.0}, "structure": {"cell": {"a": 3.824, "c": 19.029}, "sites": [["Sn", "3a", 0, 0, 0], ["Se", "6c", 0, 0, 0.2506]], "relaxed_in": "r²SCAN+rVV10", "starting_structure": "a calculated one from the Alexandria database"}, "ground_state": {"method": "r²SCAN+rVV10", "program": "dft", "energy_above_hull_meV_per_atom": 6, "magnetic_order": "none"}, "notes_on_the_results": {"notes": ["With no atom moved, it would take 5.63 eV in a run without spin, and perhaps far less with spin.", "Relaxing moves the nearest atoms: 6 Se by between 2.25 Å inwards and 0.30 Å outwards. One Se atom moves into the empty site and leaves its own, so the defect is an antisite beside a vacancy of Se. The distances that shorten by 0.4 Å or more, to under 3.6 Å, are 2 Se–Se from 3.82 to 2.50 Å, 2 Se–Se from 3.84 to 2.86 Å and 1 Se–Se from 5.42 to 3.34 Å.", "The crystal's gap in r²SCAN+rVV10 is 0.55 eV, and the vacancy leaves 2.0 electrons in levels about 0.1 eV under the conduction band. In so small a cell, the vacancy's energy can lie 0.5 eV from a lone one's.", "A learned potential (PET-OMat) gave DFT its first guess. It also pushed the atoms around this vacancy to look for other minima, and the lowest that it reached in that way led DFT to the form that counts. Such a search can miss a still lower one. Five further starting structures for DFT had a new bond or two between the vacancy's anions, or one anion moved into the empty site. Those gave no clearly lower form. Also relaxed: the same site from a starting structure with bonded anions, 1.13 eV higher (its largest move is Se's 1.32 Å, its shortest new contact is Se–Se at 2.38 Å and its highest filled level lies about 0.3 eV above the valence band); the same site from a starting structure with bonded anions, 1.22 eV higher (its largest move is Se's 0.84 Å, its shortest new contact is Se–Se at 2.21 Å and its highest filled level lies about 0.3 eV above the valence band); the same site from a starting structure with bonded anions, 1.31 eV higher (its largest move is Se's 1.06 Å, its shortest new contact is Se–Se at 2.29 Å and its highest filled level lies about 0.4 eV above the valence band); the same site from a starting structure with bonded anions, 1.99 eV higher; the same site from the undistorted crystal, 2.11 eV higher.", "The remaining notes are on the crystal's structure and ground state.", "The crystal's relaxation began in space group C2/m with 3 atoms in the primitive cell, and ended within 0.03 Å of the higher symmetry of space group R-3m.", "The crystal lies 6 meV per atom above another structure of this formula, a measured one (COD 1548807) in space group P-3m1.", "At its size, the gap in r²SCAN+rVV10 is typically 20 to 40% too narrow, by our tests, and can be under half the real one."]}, "run_times": {"this_property": ["The learned potential PET-OMat, relaxations of a supercell with a vacancy (74 atoms, 1 defect position): 34 s on 16 vCPUs (AMD EPYC).", "r²SCAN+rVV10 relaxation in a fixed cell, 9 runs (2×2×2 k-mesh): from 30 s (74 atoms, 5 steps) to 4.0 min (74 atoms, 12 steps) on 16 vCPUs, summing to 15 min.", "r²SCAN+rVV10 single point, 18 runs (74 atoms): from 40 s (2×2×2 k-mesh) to 3.5 min (2×2×2 k-mesh, spin-polarised) on 16 vCPUs, summing to 31 min.", "r²SCAN+rVV10 single point, 2 runs (3 atoms): 6 s (200 k-points) and 7 s (675 k-points) on 4 vCPUs (Intel Xeon).", "Together these used 13 vCPU-hours.", "Its runs, timed or not, include those on the perfect crystal, but not any shared ones behind its element's energy."]}}